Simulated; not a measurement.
{"formula": "Al2Ge2O7", "space_group": "C2/c", "property": "orbital make-up of the electronic states", "method": {"name": "r²SCAN, with Löwdin's projections of the states", "program": "our DFT code", "known_error": "In our tests on 61 crystals, our DFT code and VASP agreed within 0.05 eV on a centre and 1 point on a share nine times in ten, but another choice of orbitals often changes a share by 10 to 60% of itself, and typically moves a centre by 0.1 eV, or by 0.3 for an early metal's d and 0.7 for a metal's p."}, "notes": ["Our DFT code projects the states on free atoms' orbitals, made orthogonal by Löwdin's method, and our own script averages over energy, so counts and shares are approximate.", "A shell's centre is the mean energy of the middle 80% of its filled states, over all its element's atoms, and its marks are the means around their 10% and 90% points. Its count includes its share of the bonds, so a formally empty shell has one too.", "What a shell has below the lowest energy that is counted, as in the 2s bands of N, O and F, is left out, so its count can be short.", "Energies are from the valence-band top, and states are counted down to −12 eV, or −17 for Ge 4s. A shell may have gaps between its marks, so its centre is a mean and needn't be a level. Weight in a distant band can pull a mark far out, and the centre too.", "The shares of the highest filled and the lowest empty state are means over any states that are degenerate with them. Those within 0.3 eV can differ, since a flatter band nearby can outweigh that state.", "The remaining notes are on the crystal's structure and ground state.", "The gap in r²SCAN is typically 20 to 30% too narrow, by our tests."], "caution": "Some of these results are doubtful; see the notes after them.", "values": {"filled_shells": {"Al 3p": {"electrons_per_atom": 0.7, "centre_eV": -3.62, "lower_mark_eV": -5.8, "upper_mark_eV": -1.6}, "Ge 4s": {"electrons_per_atom": 0.5, "centre_eV": -7.51, "lower_mark_eV": -8.5, "upper_mark_eV": -4.9}, "Ge 4p": {"electrons_per_atom": 1.0, "centre_eV": -4.21, "lower_mark_eV": -6.0, "upper_mark_eV": -2.0}, "O 2p": {"electrons_per_atom": 5.1, "centre_eV": -2.55, "lower_mark_eV": -6.0, "upper_mark_eV": -0.4}}, "shares_within_0.3_eV_of_the_valence_band_top_percent": {"O 2p": 97, "Ge 4p": 1, "the rest": 2}, "shares_within_0.3_eV_of_the_conduction_band_bottom_percent": {"Ge 4s": 34, "O 2p": 11, "Al 3p": 3, "Ge 4p": 1, "the rest": 51}, "shares_of_the_highest_filled_state_percent": {"O 2p": 98, "Ge 4p": 1, "the rest": 1}, "shares_of_the_lowest_empty_state_percent": {"Ge 4s": 36, "O 2p": 8, "the rest": 55}}, "structure": {"cell": {"a": 7.159, "b": 7.741, "c": 9.715, "beta": 110.49}, "sites": [["Al", "8f", 0.1707, 0.0769, 0.4788], ["Ge", "8f", 0.2407, 0.2517, 0.7946], ["O", "4e", 0, 0.6659, 0.25], ["O", "8f", 0.1008, 0.0831, 0.1026], ["O", "8f", 0.2111, 0.2723, 0.3714], ["O", "8f", 0.2133, 0.4313, 0.1014]], "relaxed_in": "r²SCAN", "starting_structure": "a measured one from the Crystallography Open Database"}, "ground_state": {"method": "r²SCAN", "program": "our DFT code", "energy_above_hull_meV_per_atom": 28, "magnetic_order": "none"}, "notes_on_the_results": {"notes": ["The rest of the states lies in shells that aren't named, such as most elements' outer s, or in no orbital, as between the atoms. At the conduction-band bottom it is so large that the named shells are a poor description."]}, "run_times": {"this_property": ["Our DFT code, r²SCAN single point with density of states (22 atoms, 75 k-points, 726-point k-mesh for the density of states): 18 s on 16 vCPUs (AMD EPYC)."]}}